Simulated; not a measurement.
{"formula": "Sc2Br2Cl", "space_group": "C2/m", "property": "electric field gradients and quadrupole couplings", "method": {"name": "r²SCAN+rVV10", "program": "dft", "known_error": "In our tests on 74 crystals, 83 quadrupole couplings of various elements lay typically 10% from the measured ones, and within 25% four times in five, though small ones can be far off."}, "notes": ["The gradients are for atoms at rest. Vzz is the tensor's principal value of largest size. A coupling is the size of eQVzz/h, for the isotope's tabulated quadrupole moment Q (Stone, IAEA, INDC(NDS)-0833, 2021). A site's number counts its element's sites in the structure's order."], "caution": "Some of these results are doubtful; see the notes after them.", "structure": {"cell": {"a": 15.451, "b": 3.609, "c": 9.817, "beta": 102.91}, "sites": [["Sc", "4i", 0.0717, 0, 0.2361], ["Sc", "4i", 0.4118, 0, 0.0397], ["Br", "4i", 0.0968, 0, 0.7506], ["Br", "4i", 0.3637, 0, 0.5714], ["Cl", "4i", 0.1942, 0, 0.1066]], "relaxed_in": "r²SCAN+rVV10", "starting_structure": "a calculated one from the Open Quantum Materials Database"}, "values": {"sites": {"Sc1": {"Vzz_1e21_V_per_m2": 3.45, "asymmetry": 0.07, "isotope": "45Sc", "quadrupole_coupling_size_MHz": 18.4, "highest_NQR_line_MHz": 3.93}, "Sc2": {"Vzz_1e21_V_per_m2": -0.63, "asymmetry": 0.9, "isotope": "45Sc", "quadrupole_coupling_size_MHz": 3.35, "highest_NQR_line_MHz": 0.655}, "Br1": {"Vzz_1e21_V_per_m2": 6.23, "asymmetry": 0.14, "isotope": "79Br", "quadrupole_coupling_size_MHz": 46.5, "highest_NQR_line_MHz": 23.3}, "Br2": {"Vzz_1e21_V_per_m2": -4.98, "asymmetry": 0.23, "isotope": "79Br", "quadrupole_coupling_size_MHz": 37.2, "highest_NQR_line_MHz": 18.8}, "Cl": {"Vzz_1e21_V_per_m2": 2.26, "asymmetry": 0.8, "Vzz_axis": "along a", "isotope": "35Cl", "quadrupole_coupling_size_MHz": 4.47, "highest_NQR_line_MHz": 2.46}}}, "ground_state": {"method": "r²SCAN+rVV10", "program": "dft", "energy_above_hull_meV_per_atom": 2, "magnetic_order": "none"}, "notes_on_the_results": {"notes": ["By Löwdin's projections, Cl's p orbital along the axis of Vzz holds 1.80 electrons, and the two across it 1.83 each on average. These counts move charge from anions to cations, so they compare only between sites with like neighbours, and to about 0.03 electron. In our tests an imbalance of under 0.2 electron followed the gradient poorly.", "Where the asymmetry is near 1, Vzz's sign and axis say little.", "The remaining notes are on the crystal's structure and ground state.", "At its size, the gap in r²SCAN+rVV10 is typically 20 to 40% too narrow, by our tests, and can be under half the real one."]}, "run_times": {"this_property": ["r²SCAN+rVV10 single point with electric field gradients (10 atoms, 144 k-points): 10 s on 16 vCPUs (Intel Xeon).", "r²SCAN+rVV10 single point (10 atoms, 144 k-points): 11 s on 16 vCPUs (Intel Xeon).", "Together these used 5.6 vCPU-minutes."]}}